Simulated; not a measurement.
{"formula": "Nd4Re2O11", "space_group": "P4_2/n", "property": "effective masses", "method": {"name": "r²SCAN without spin–orbit coupling or phonons, as the bare bands' conductivity masses, averaged over each edge's carriers at 300 K", "program": "Our DFT code and BoltzTraP2 26.3.1"}, "notes": ["A carrier's mass is the harmonic mean over directions.", "The distance to the next band is the least at one k-point, among the states within 0.1 eV of the edge.", "A density-of-states mass gives the effective density of states at 300 K, and can lie under the conductivity mass where a band isn't parabolic.", "Spin–orbit coupling on its heavy atoms can change the masses markedly.", "Real 4f levels, which are left out, can lie within the gap, and then take the place of a band edge.", "Values are capped at 50 mₑ. A heavier mass is only rough, and the interpolation's noise can make it far too light.", "Coordinates of k are in the reciprocal axes of the conventional cell.", "The remaining notes are on the crystal's structure and ground state.", "Nd is calculated as trivalent, with its 4f electrons held in the core, so their moment and levels are left out. Its PAW file is pslibrary's, regenerated with an added f projector that was set by agreement with VASP.", "The ground state's values with spin–orbit coupling are our DFT code's without it, plus the changes that VASP finds in r²SCAN, since our DFT code can't add it with our PAW files that hold 4f electrons in the core."], "caution": "Some of these results are doubtful; see the notes after them.", "structure": {"origin_choice": 2, "cell": {"a": 12.723, "c": 5.618}, "sites": [["Nd", "8g", 0.1115, 0.694, 0.0696], ["Nd", "8g", 0.1175, 0.1847, 0.4985], ["Re", "8g", 0.0232, 0.5855, 0.5694], ["O", "2a", 0.25, 0.25, 0.25], ["O", "2b", 0.25, 0.25, 0.75], ["O", "8g", 0.0015, 0.0913, 0.1943], ["O", "8g", 0.0303, 0.3098, 0.2079], ["O", "8g", 0.0438, 0.8714, 0.2843], ["O", "8g", 0.0443, 0.3429, 0.691], ["O", "8g", 0.1472, 0.6966, 0.4897]], "relaxed_in": "r²SCAN", "starting_structure": "a measured one from the Crystallography Open Database"}, "values": {"electron_mass_mₑ": 17, "electron_masses_by_direction_mₑ": {"in the ab plane": "over 50", "along c": 7.3}, "electron_density_of_states_mass_mₑ": 13, "effective_density_of_conduction_states_at_300_K_per_cm3": 1.2e+21, "conduction_bottom_at": "near k = (0, 0, 0.38)", "distance_to_the_next_conduction_band_eV": 0.0, "hole_mass_mₑ": 13, "hole_masses_by_direction_mₑ": {"in the ab plane": 12, "along c": 20}, "hole_density_of_states_mass_mₑ": 11, "effective_density_of_valence_states_at_300_K_per_cm3": 8.9e+20, "valence_top_at": "near k = (0, 0, 0.19)", "distance_to_the_next_valence_band_eV": 0.0}, "ground_state": {"method": "r²SCAN", "program": "our DFT code", "energy_above_hull_meV_per_atom": 0, "magnetic_order_without_4f_moments": "none"}, "notes_on_the_results": {"notes": ["Electrons, whose edge lies at a point near k = (0, 0, 0.38): 52 mₑ in the ab plane and 7.31 along c, with a harmonic mean of 17.1. Their density-of-states mass, with all bands and valleys, is 13.1 mₑ. At the edge's own wavevector, the next band lies 0.05 eV higher. Among the states within 0.1 eV of the edge, that vertical distance falls to zero.", "HSE06 puts the valence top at Γ, so the holes' masses may differ from these.", "The gap of these bands, 0.77 eV, is well under HSE06's with spin–orbit coupling, 1.66, so their edges may be other states than the real ones, or have other shapes.", "The remaining notes are on the crystal's structure and ground state.", "At its size, the gap in r²SCAN is typically 20 to 40% too narrow, by our tests, and can be under half the real one."], "on_the_method": {"known_error": "We have no test on bands as narrow as its electrons' and holes', whose masses depend strongly on the functional, and whose real carriers often hop as small polarons."}}, "run_times": {"this_property": ["Our DFT code, r²SCAN single point with band energies, 6 runs (68 atoms, 24 k-points): from 15 s (bands at 2 k-points) to 2.8 min (bands at 320 k-points) on 16 vCPUs, summing to 7.8 min.", "BoltzTraP2, band interpolation and Boltzmann transport (68 atoms, 12 bands, 140 irreducible k-points): 4 s on 4 vCPUs (AMD EPYC).", "Together these used 2.1 vCPU-hours."]}}